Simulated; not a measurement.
{"material": "amorphous Ge₃₉P₅Te₅₆", "nominal_atomic_percent": {"Ge": 39.0, "P": 5.0, "Te": 56.0}, "how_its_cells_were_made": "A learned potential (a NEP) cooled 6 melts of about 100 atoms (starting temperature 1200 K) at 0.7 to 2.1 K/ps, under 0.3 GPa, and another, PET-MAD, annealed them. VASP, in r²SCAN+rVV10 without spin, then relaxed each glass's atoms and volume at 0 K. The melts were cooled under a load, which was chosen to bring six trial glasses near their measured densities. So fast a quench leaves more disorder than a real glass has, and the composition may really crystallise or unmix.", "cell": "Number 2 of 6. One cell's values scatter about the glass's.", "atoms_in_the_cell": {"Ge": 39, "P": 6, "Te": 56}, "structure": {"method": "A learned potential's quench, last relaxed in r²SCAN+rVV10 by our DFT code.", "cubic_cell_side_angstrom": 14.675, "positions_angstrom": {"Ge": [[12.85, 12.73, 5.34], [7.48, 7.34, 10.15], [6.31, 5.2, 2.05], [0.15, 8.08, 7.93], [0.42, 3.89, 13.78], [11.66, 0.91, 7.88], [13.81, 4.44, 6.54], [12.89, 11.48, 14.63], [11.38, 3.38, 13.42], [12.16, 2.03, 10.12], [2.65, 5.8, 1.34], [8.03, 0.44, 7.73], [8.43, 8.61, 6.49], [8.92, 9.65, 13.24], [0.64, 11.58, 0.47], [6.18, 13.93, 2.15], [13.56, 10.23, 10.92], [11.42, 8.55, 1.21], [6.27, 11.32, 10.94], [2.66, 11.18, 11.74], [4.35, 14.49, 6.78], [11.13, 0.74, 4.28], [6.11, 6.94, 0.01], [2.34, 12.31, 4.23], [14.24, 6.08, 3.12], [9.68, 10.44, 10.02], [2.81, 11.39, 7.97], [2.5, 3.05, 5.92], [13.88, 0.29, 13.56], [6.24, 1.19, 11.46], [5.08, 1.83, 2.97], [4.25, 3.3, 14.05], [6.59, 3.33, 10.31], [4.38, 3.91, 9.19], [7.3, 9.73, 2.66], [12.6, 9.16, 4.94], [5.88, 3.55, 5.92], [6.66, 5.78, 6.72], [4.93, 10.72, 14.64]], "P": [[6.64, 0.27, 5.8], [4.39, 2.46, 7.34], [10.06, 13.86, 7.53], [7.02, 2.02, 4.57], [10.27, 3.68, 2.5], [10.48, 13.49, 5.43]], "Te": [[0.69, 10.53, 2.83], [0.05, 6.32, 0.53], [6.31, 8.99, 12.52], [9.53, 1.29, 2.25], [2.28, 3.01, 1.11], [2.06, 9.73, 13.83], [3.82, 12.61, 1.95], [3.71, 9.74, 9.77], [2.48, 13.85, 8.72], [3.8, 5.83, 13.47], [4.86, 8.58, 1.75], [1.56, 6.06, 6.76], [12.21, 4.6, 9.56], [6.42, 7.77, 4.98], [10.24, 1.63, 11.86], [12.43, 7.57, 7.16], [9.05, 6.31, 7.7], [12.53, 9.3, 13.22], [11.78, 7.0, 3.46], [10.0, 8.04, 11.12], [0.18, 7.94, 10.52], [4.93, 6.4, 8.55], [1.82, 4.43, 9.69], [7.47, 11.87, 0.86], [11.99, 11.22, 9.07], [4.54, 11.64, 6.02], [13.35, 14.51, 3.33], [2.88, 0.68, 4.67], [8.38, 2.97, 8.37], [0.47, 12.35, 10.98], [9.9, 4.83, 0.28], [11.13, 2.74, 6.03], [4.34, 4.49, 3.91], [11.79, 13.45, 13.34], [1.38, 14.09, 0.14], [0.53, 10.51, 7.02], [8.78, 12.28, 11.71], [14.5, 1.48, 11.28], [12.63, 5.32, 12.17], [1.31, 7.59, 4.36], [11.43, 11.05, 2.08], [3.71, 1.7, 12.08], [8.77, 8.1, 1.05], [4.53, 12.83, 12.46], [10.01, 10.02, 5.02], [7.37, 0.06, 13.43], [6.56, 2.94, 0.58], [7.25, 12.97, 4.49], [7.65, 5.14, 11.78], [6.29, 14.14, 9.43], [14.44, 3.66, 3.94], [8.49, 5.04, 3.64], [13.83, 14.32, 7.36], [7.63, 10.35, 8.31], [13.17, 2.38, 0.43], [0.6, 2.4, 7.91]]}}, "density": {"method": "The volume that VASP's r²SCAN+rVV10 gave after the learned potential's quench.", "known_error": "It was about 4% under the measured density in 32 chalcogenide glasses and films.", "g_per_cm3": 5.34}, "thermal_conductivity": {"method": "Calculated by the harmonic theory of Allen and Feldman, in r²SCAN+rVV10 without spin, by our plane-wave PAW DFT code. That relaxed the cell's atoms again at its volume, to 0.003 eV/Å, and found its force constants by perturbation theory, at 300 eV and Γ. They were interpolated to 4×4×4 wavevectors. The long-ranged forces of the Born charges are left out in this cell, where the filled and empty levels at that k-point, which may be a defect's, lie within 0.5 eV, and the levels there are smeared by 0.05 eV. A mode's diffusivity sums its couplings to the others by the heat flux, and we gave that sum's delta function a Gaussian's standard deviation of 0.31 meV, which is four spacings of the lower half of the modes. The modes have Bose–Einstein statistics, and the structure is frozen at every temperature. Anharmonicity, the long free paths of sound waves, any electrons' heat and a film's interfaces are left out.", "known_error": "It usually reads low, and it failed its check on changes. For about 35 chalcogenide glasses and films at room temperature, it gave a median of about 0.75 of the measured value, and 0.6 to 1.15 for eight in ten. Most bulk selenides read about 0.7, as did Ge₂Sb₂Te₅, the best-measured film, while one laboratory's films and two Te-rich glasses mostly read high. It followed the changes among bulk Ge–Ga–Se glasses, but among like tellurides it did worse than assuming none. Other temperatures are unchecked, and many such glasses soften or crystallise below 600 K.", "at_300_k_w_per_m_k": 0.145, "along_x_y_and_z_at_300_k_w_per_m_k": [0.142, 0.143, 0.15], "by_temperature_w_per_m_k": {"100 K": 0.136, "150 K": 0.141, "200 K": 0.143, "250 K": 0.145, "300 K": 0.145, "400 K": 0.146, "500 K": 0.146, "600 K": 0.146}}, "notes_on_the_results": {"remarks": ["1 of the 6 melts showed Bragg peaks at first, and ended amorphous only when cooled again, faster."]}, "run_times": ["r²SCAN+rVV10 relaxation, perturbation theory and Allen–Feldman sums in our DFT code (101 atoms): 1,225 s on 16 vCPUs (AMD EPYC)."]}